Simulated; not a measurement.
{"formula": "BaCaP4O12", "space_group": "P2_1/c", "property": "lattice thermal conductivity", "of": {"temperature_K": 600}, "method": {"name": "the phonons' Boltzmann equation with three-phonon, four-phonon and isotope scattering, and wave-like tunnelling between branches, on forces from r²SCAN", "program": "The DFT code, phono3py 4.13 and FourPhonon 1.3, with our own scripts for the force constants", "known_error": "In our tests near 300 K, some in PBEsol, crystals that were too anharmonic for this method or had imaginary modes came out at 0.3 to 4 times the measured value."}, "notes": ["The crystal is taken as perfectly ordered, and any mixing of its elements on one kind of site, as in a solid solution, would usually lower the conductivity, and greatly if their masses differ widely.", "Wavevectors q are in the reciprocal axes of the conventional cell.", "The remaining notes are on the crystal's structure and ground state.", "The gap in r²SCAN is typically 20 to 30% too narrow, by our tests."], "caution": "Some of these results are doubtful; see the notes after them.", "values": {"conductivity_W_per_m_K": null}, "structure": {"cell": {"a": 7.257, "b": 9.246, "c": 16.773, "beta": 114.65}, "sites": [["Ba", "4e", 0.1478, 0.1081, 0.1333], ["Ca", "4e", 0.3463, 0.7372, 0.8444], ["P", "4e", 0.0867, 0.1025, 0.3233], ["P", "4e", 0.2774, 0.7486, 0.5427], ["P", "4e", 0.3052, 0.5184, 0.1723], ["P", "4e", 0.3136, 0.1595, 0.9388], ["O", "4e", 0.0183, 0.7056, 0.2502], ["O", "4e", 0.0706, 0.5105, 0.1538], ["O", "4e", 0.1397, 0.654, 0.5651], ["O", "4e", 0.1904, 0.0399, 0.8838], ["O", "4e", 0.2007, 0.1861, 0.4136], ["O", "4e", 0.2166, 0.7253, 0.9473], ["O", "4e", 0.2304, 0.4988, 0.8089], ["O", "4e", 0.3006, 0.595, 0.0862], ["O", "4e", 0.3677, 0.1338, 0.6681], ["O", "4e", 0.3886, 0.1514, 0.0364], ["O", "4e", 0.4214, 0.6062, 0.2522], ["O", "4e", 0.4987, 0.1847, 0.9109]], "relaxed_in": "r²SCAN", "starting_structure": "a calculated one from the Materials Project"}, "ground_state": {"method": "r²SCAN", "program": "dft", "energy_above_hull_meV_per_atom": 0, "magnetic_order": "none"}, "notes_on_the_results": {"notes": ["The conductivity isn't settled, since the calculation gives its phonons a mean width of 9.5% of their frequencies, which is too wide for the method, whose limit is 8%. That width may be the method's error, since the crystal has stiff bonds, with phonons up to 1322 cm⁻¹, and where such bonds swing, as in a molecular ion, this method can overstate four-phonon scattering. Without four-phonon scattering, whose calculated rates are unsure once they are so high, the mean width would be 3.9%. The fitted force constants give no imaginary phonon.", "The solution itself came to 0.80 W/(m K), as a mean over directions. That and the figures below may be far off, and count as no values. In our tests, crystals that were too anharmonic mostly came out at 0.4 to 0.9 times their measured conductivities, but CuI at 4 times. The force constants were fitted to the forces in 70 randomly displaced supercells, with Born charges found by perturbation theory with r²SCAN.", "By direction, the solution came to 1.05 W/(m K) along a, 0.66 along b and 0.75 along c, and its principal values are 0.66, 0.69 and 1.05. The lowest lies along b.", "The heat capacity is 2.48 MJ/(m³ K). In displacements as large as classical thermal motion's, the cubic forces are 19% of the harmonic ones. The strongest bonds set that figure, which says little of a loosely held atom. Over all the modes, most of which carry little heat, the phonons' widths are on average 9.5% of their frequencies, and would be 3.9% without four-phonon scattering. Four-phonon collisions make 44% of the scattering of those that carry the heat.", "Half of the heat is carried by phonons below 56 cm⁻¹, and nine tenths below 935, in a spectrum that reaches 1322 and whose widest gap runs from 778 to 903. Half is carried by free paths of over 0.86 nm, in modes that hold 1.6% of the heat capacity. Half is carried by phonons that are faster than 1.7 km/s, and half by those that live longer than 0.70 ps. These medians follow whichever modes still carry the heat, so more scattering can raise them.", "By frequency, in steps of 200 cm⁻¹ from zero, the shares of the heat are 67, 10, 10, 2, 7 and 4%, with 2% above 1200. By branch, counted from the lowest at each wavevector, the first 6 carry 24, 14, 7, 2, 3 and 1%, and the other 210 together 49%.", "These are the 8 modes with the largest shares of the heat on this mesh of 45 wavevectors, each with its number of equivalent wavevectors, its frequency, speed and lifetime, and their joint share: branch 1 at q = (0, 0, 1/3), ×2, 20 cm⁻¹, 2.7 km/s, 11 ps, 9.2%; branch 1 at q = (1/5, 0, 0), ×2, 30 cm⁻¹, 2.7 km/s, 3.5 ps, 4.1%; branch 2 at q = (1/5, 0, −1/3), ×2, 29 cm⁻¹, 2.7 km/s, 3.7 ps, 4.0%; branch 2 at q = (0, 0, 1/3), ×2, 21 cm⁻¹, 2.8 km/s, 4.0 ps, 3.8%; branch 1 at q = (1/5, 1/3, 0), ×4, 37 cm⁻¹, 2.3 km/s, 1.7 ps, 2.8%; branch 3 at q = (0, 0, 1/3), ×2, 31 cm⁻¹, 2.5 km/s, 3.7 ps, 2.6%; branch 2 at q = (1/5, 0, 0), ×2, 33 cm⁻¹, 2.7 km/s, 1.9 ps, 2.1%; branch 1 at q = (0, 1/3, 1/3), ×4, 28 cm⁻¹, 1.7 km/s, 2.0 ps, 2.1%. The modes nearest Γ also stand for the longer waves that the mesh misses, so their shares, and those of the lowest frequencies, depend on the mesh. The four-phonon rates are sampled at random, so the lifetime and share of a mode that is scattered mostly that way can be far off.", "It would be 35% higher without four-phonon scattering, the same with one isotope of each element, and the same by relaxation times, which treat every collision as resisting the flow. Tunnelling between modes gives 75% of it, or 0.60 W/(m K), which is left out of the shares of the heat above. Our own correction for the longest sound waves, which phono3py's mesh samples poorly, gives 3% of the conductivity. In grains of 100 nm, whose walls scatter every phonon, it is 0.79 W/(m K), or 99% as much. That includes 0.60 W/(m K) of tunnelling, which was calculated again with the walls' scattering added to the modes' widths. Of the heat in those grains, tunnelling aside, half is carried below 65 cm⁻¹ and nine tenths below 942, and the lowest three branches carry 43%. With tunnelling, the conductivity within such a grain is 1.04 W/(m K) along a, 0.66 along b and 0.73 along c. Tunnelling isn't calculated again for the mean values without four-phonon scattering and with one isotope of each element, but is held at 0.60 W/(m K).", "By the fitted force constants, the lowest optical mode at Γ is 47 cm⁻¹, with 45% of its kinetic energy on Ba, 32% on O and 14% on P; and the lowest mode of the waves that double the cell, at q = (0, 0, 1/2), is 28 cm⁻¹, moving the atoms mostly along b, with 40% of its kinetic energy on O, 28% on Ba and 24% on P. Under 40 cm⁻¹ the fit can be off by tens of cm⁻¹, and can hide a weak instability. A mode can be low because its atoms are heavy, so these shares needn't show which atom is held most loosely.", "At 600 K its phonons are strongly damped. Heat then also shifts their frequencies, which is left out, and can change the value by a third or more. The widths and the four-phonon share may be too high, and the conductivity too low, since the crystal has stiff bonds, with phonons up to 1322 cm⁻¹, and where such bonds swing, as in a molecular ion, this method can overstate four-phonon scattering.", "A separate calculation of its harmonic spectrum, by frozen waves, found no imaginary mode at its own wavevectors."]}, "run_times": {"this_property": ["Drawing of randomly displaced supercells: 14 s on 4 vCPUs (AMD EPYC).", "r²SCAN single point, 74 runs: from 20 s (216 atoms, 1 k-point) to 2.6 min (360 atoms, 1 k-point) on 16 vCPUs (Intel Xeon), summing to 69 min.", "r²SCAN DFPT permittivity and Born charges with their ground state (72 atoms, 12 k-points, further k-points of its own for the field's response): 77 s on 16 vCPUs (Intel Xeon).", "phono3py and FourPhonon, phonon Boltzmann transport with three-phonon scattering and randomly sampled four-phonon processes, after a fit of force constants to given forces (72 atoms, 45 three-phonon q-points): 38 min on 32 vCPUs (AMD EPYC).", "Together these used 39 vCPU-hours."]}}